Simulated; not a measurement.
{"material": "amorphous SiO₂/largely crystalline HfO₂ with an oxide layer of 75% Y and 25% Ga", "family": "dipole layers between amorphous silica and largely crystalline hafnia", "design": {"dopant": "Ga", "codopant": "Y", "share": 75}, "added_cations_1e14_per_cm2": {"Ga": 1.81, "Y": 5.44}, "method": "Learned potentials made this structure. NEP89 quenched the two films, and PET-MAD relaxed them, and then, with every mass set to 25 u, melted the middle of the stack at 5000 K, held it at 3200 K for 4.5 ps, cooled it to 1400 K in 9 ps and then to 100 K, and relaxed it. r²SCAN at 500 eV (PAW, Γ point, dipole correction) then relaxed it for up to 12 steps, towards 0.12 eV/Å. Atoms tagged 0 stayed where the potentials put them, and those tagged 2 moved as one body. The undoped stacks' and crystalline oxides' values were calculated beforehand in the DFT code, with the same PAW files. A threshold shift is the vacuum step of a blank, which is the same stack with a layer of HfO₂, less this stack's.", "check_against_measurements": "This method missed its check: for six elements, differences between mean shifts were 0.32 V off, where 0.25 was allowed and predicting no change gives 0.44. That supports a large change's direction, and not its size. The other quantities are unchecked. No measured shift was compared for Ga. Measured with Y alone, in other stacks: −0.14 V for 0.1 nm of its oxide, and −0.22 V for 0.7 nm (Zheng et al., IEEE Transactions on Electron Devices, 2022).", "limits": "There is no silicon channel, gate metal or fixed charge, and the layer was put at the interface by hand. The potentials have no explicit long-range electrostatics. PET-MAD's energies favour large dipoles more than r²SCAN's do, so it probably exaggerates differences between layers. The slab's free faces can set its gap. The melt's height is fixed by an assumed volume for each oxide, which the added thickness mostly repeats.", "note": "This is one small glass. Its step scatters from glass to glass by 0.6 to 1.2 V, depending on the layer, so only the mean of many is a prediction. A state's shares are as the DFT code divides it among the atoms, and another division would give other shares.", "zero_of_the_shifts": "The blank only adds HfO₂ to HfO₂, which should shift nothing, yet its vacuum step lies 0.26 ± 0.05 V from that of the stack with no layer, for an unknown cause. So the zero of these shifts is unsure by about that much, and those from the blank were mostly more negative than the measured ones. This layer's mean shift is negative from the blank and positive from the stack with no layer, so the calculation doesn't show which way it moves a threshold.", "threshold_shift_of_all_cells_V": {"mean": -0.229, "standard_error": 0.067, "cells": 128, "mean_from_the_stack_with_no_layer": 0.036}, "r2SCAN": {"vacuum_step_hafnia_less_silica_eV": -0.866, "slab_gap_eV": 4.203, "highest_filled_state_shares": {"O": 0.95, "Si": 0.0, "Hf": 0.04, "Ga": 0.0, "Y": 0.01}, "lowest_empty_state_shares": {"O": 0.59, "Si": 0.04, "Hf": 0.15, "Ga": 0.08, "Y": 0.13}, "threshold_shift_V": -0.5, "largest_force_left_eV_per_angstrom": 0.118, "dopants": {"Ga": {"effective_coordination_number": 3.97, "oxygen_bond_angstrom": 1.851, "share_of_its_oxygens_on_Si": 0.25, "share_of_its_oxygens_on_Hf": 0.5}, "Y": {"effective_coordination_number": 5.25, "oxygen_bond_angstrom": 2.261, "share_of_its_oxygens_on_Si": 0.35, "share_of_its_oxygens_on_Hf": 0.69}}, "Si_O_Si_bridges": 43, "oxygens_on_one_Si": 10, "O_O_bonds": 0}, "structure_from_the_learned_potentials": {"cell_angstrom": [10.5, 10.5, 29.0], "elements": "O O O O O Si Si O Si Si Si Si O O O O O O Si O O O Si O Si Si O Si Si O O O O O O Si O O O O Si O O O O Si Si Si O O O Si Si Si O O O O O O O Si O O O Si O O Si Si O O Hf O O O Hf Hf O O O O Hf O O Hf O O Hf O Hf O O O Hf O O O O O Hf Hf O O O O O O O Hf O O O O O O O Hf Hf Hf Hf O O O O O Hf O O Hf Hf O O Hf Hf O O Hf Hf O Hf Hf O O O Ga Ga O O O O Y Y O Y O O Y Y O O O O Y", "tags": "00011101110100101100001110110011101000110001010010101100001001111000111112211211212111211122221112222112222221121112112221112222221211211211122111111111111111111111", "positions_angstrom": [[0.65, 7.372, 8.62], [7.923, 1.244, 8.849], [8.606, 9.774, 5.836], [2.121, 5.527, 13.591], [3.376, 9.404, 9.902], [7.303, 7.298, 9.927], [7.054, 9.508, 6.278], [5.975, 9.402, 14.332], [8.221, 2.818, 9.218], [4.437, 9.454, 13.672], [3.577, 5.791, 7.211], [7.111, 2.788, 11.971], [9.646, 9.429, 8.143], [1.666, 3.479, 5.284], [8.82, 7.94, 10.131], [0.365, 2.667, 7.382], [0.599, 2.607, 12.088], [5.997, 8.295, 10.109], [6.63, 6.561, 7.014], [2.725, 1.775, 6.905], [2.504, 6.864, 6.611], [7.392, 6.573, 8.458], [2.203, 2.485, 11.763], [2.348, 0.927, 11.24], [5.738, 5.401, 11.771], [6.426, 0.661, 8.586], [5.569, 0.361, 9.923], [9.926, 3.597, 11.614], [10.016, 9.482, 6.575], [9.395, 3.806, 5.511], [9.563, 3.246, 10.048], [10.381, 5.113, 11.947], [4.72, 9.477, 12.087], [0.58, 0.2, 6.392], [4.497, 5.363, 10.75], [1.262, 1.297, 7.395], [8.175, 3.65, 7.824], [7.003, 2.709, 5.584], [7.04, 3.028, 10.344], [3.983, 8.021, 14.291], [0.353, 3.848, 6.235], [1.536, 0.612, 8.824], [5.041, 6.431, 7.302], [3.107, 2.846, 13.03], [3.737, 4.37, 6.465], [1.12, 6.052, 12.424], [5.783, 1.675, 5.894], [3.136, 2.977, 5.9], [8.559, 3.409, 12.484], [4.432, 2.27, 5.167], [6.946, 1.392, 12.696], [7.929, 3.869, 6.237], [2.957, 5.143, 10.24], [2.0, 10.292, 10.125], [6.676, 9.743, 7.851], [6.801, 7.912, 6.109], [5.627, 1.62, 7.528], [6.175, 0.134, 5.452], [5.275, 6.056, 13.212], [0.434, 5.36, 6.852], [0.163, 8.031, 6.158], [10.192, 8.489, 9.36], [0.702, 9.294, 10.384], [7.005, 6.144, 11.074], [0.472, 7.382, 13.164], [0.928, 6.899, 7.065], [2.892, 5.455, 8.642], [7.207, 5.324, 6.127], [4.912, 9.481, 10.489], [2.361, 0.326, 15.36], [2.505, 3.605, 10.562], [3.477, 1.019, 16.374], [6.647, 5.935, 18.279], [1.482, 0.178, 21.82], [10.226, 8.284, 23.831], [6.807, 4.442, 19.753], [3.318, 5.836, 18.231], [3.229, 1.595, 22.304], [1.197, 2.418, 18.137], [10.258, 2.296, 20.348], [6.73, 0.225, 23.775], [5.007, 4.688, 18.105], [10.227, 6.844, 22.307], [9.966, 4.713, 19.474], [3.324, 0.078, 14.04], [8.557, 3.33, 19.869], [4.978, 7.958, 22.017], [4.943, 7.306, 18.216], [10.16, 5.755, 17.646], [5.607, 3.279, 15.378], [4.978, 9.431, 23.406], [8.489, 5.43, 21.821], [3.228, 0.226, 23.777], [8.475, 7.956, 22.019], [7.173, 0.778, 18.45], [8.73, 9.954, 18.348], [3.255, 4.438, 19.791], [6.724, 8.284, 23.833], [4.978, 2.709, 22.013], [6.73, 5.474, 23.776], [4.978, 4.181, 23.404], [1.326, 3.612, 19.759], [5.106, 1.917, 18.29], [10.231, 5.475, 23.781], [3.228, 5.476, 23.778], [3.229, 8.286, 23.831], [8.489, 0.178, 21.821], [1.481, 5.428, 21.821], [10.23, 0.224, 23.778], [10.25, 2.413, 16.628], [10.205, 7.893, 20.295], [8.479, 2.707, 22.018], [6.295, 6.191, 16.129], [10.224, 4.293, 16.169], [9.103, 9.318, 14.945], [1.478, 7.956, 22.02], [3.261, 5.692, 16.15], [1.566, 8.498, 19.731], [3.227, 6.846, 22.306], [6.726, 6.845, 22.307], [1.479, 9.431, 23.406], [1.824, 9.361, 15.826], [0.996, 10.035, 18.61], [10.377, 7.039, 15.894], [4.983, 0.182, 21.82], [10.23, 3.034, 23.828], [8.479, 9.43, 23.406], [6.727, 3.035, 23.83], [1.481, 2.707, 22.017], [1.481, 4.18, 23.406], [8.357, 8.486, 19.734], [3.231, 3.034, 23.83], [6.764, 7.151, 20.139], [4.985, 3.361, 19.741], [6.728, 1.597, 22.305], [1.481, 4.98, 18.18], [8.153, 4.882, 17.41], [8.482, 4.18, 23.405], [4.934, 8.418, 19.851], [6.494, 9.653, 19.502], [6.107, 7.287, 14.578], [10.23, 1.593, 22.304], [4.98, 5.431, 21.819], [3.169, 7.108, 20.137], [8.66, 2.222, 18.143], [5.16, 1.881, 16.43], [9.498, 7.621, 14.311], [8.614, 7.245, 18.2], [2.027, 6.212, 11.066], [3.398, 9.591, 19.57], [6.861, 1.913, 20.178], [2.748, 0.868, 18.522], [2.088, 7.18, 15.157], [1.258, 7.449, 18.034], [7.665, 0.464, 14.557], [1.035, 1.278, 15.485], [3.198, 2.05, 20.23], [3.925, 4.357, 14.293], [10.346, 9.079, 16.983], [8.65, 2.246, 15.374], [6.56, 0.657, 16.513], [6.009, 3.919, 12.437], [7.954, 6.669, 14.071], [7.786, 4.325, 15.381]]}, "structure_after_r2SCAN": {"cell_angstrom": [10.5, 10.5, 29.0], "elements": "O O O O O Si Si O Si Si Si Si O O O O O O Si O O O Si O Si Si O Si Si O O O O O O Si O O O O Si O O O O Si Si Si O O O Si Si Si O O O O O O O Si O O O Si O O Si Si O O Hf O O O Hf Hf O O O O Hf O O Hf O O Hf O Hf O O O Hf O O O O O Hf Hf O O O O O O O Hf O O O O O O O Hf Hf Hf Hf O O O O O Hf O O Hf Hf O O Hf Hf O O Hf Hf O Hf Hf O O O Ga Ga O O O O Y Y O Y O O Y Y O O O O Y", "tags": "00011101110100101100001110110011101000110001010010101100001001111000111112211211212111211122221112222112222221121112112221112222221211211211122111111111111111111111", "positions_angstrom": [[0.65, 7.372, 8.62], [7.923, 1.244, 8.849], [8.606, 9.774, 5.836], [2.124, 5.508, 13.503], [3.372, 9.385, 9.793], [7.32, 7.311, 9.902], [7.054, 9.508, 6.278], [6.045, 9.406, 14.131], [8.248, 2.809, 9.193], [4.487, 9.425, 13.546], [3.577, 5.791, 7.211], [7.154, 2.824, 11.884], [9.646, 9.429, 8.143], [1.666, 3.479, 5.284], [8.825, 7.96, 10.125], [0.365, 2.667, 7.382], [0.63, 2.57, 12.084], [6.001, 8.278, 10.005], [6.63, 6.561, 7.014], [2.725, 1.775, 6.905], [2.504, 6.864, 6.611], [7.392, 6.573, 8.458], [2.234, 2.452, 11.737], [2.38, 0.897, 11.211], [5.768, 5.4, 11.699], [6.426, 0.661, 8.586], [5.556, 0.353, 9.905], [9.985, 3.563, 11.554], [10.016, 9.482, 6.575], [9.395, 3.806, 5.511], [9.613, 3.149, 10.01], [10.455, 5.086, 11.789], [4.714, 9.328, 11.964], [0.58, 0.2, 6.392], [4.569, 5.252, 10.647], [1.262, 1.297, 7.395], [8.175, 3.65, 7.824], [7.003, 2.709, 5.584], [7.061, 3.116, 10.274], [4.038, 8.033, 14.242], [0.353, 3.848, 6.235], [1.536, 0.612, 8.824], [5.041, 6.431, 7.302], [3.15, 2.805, 12.989], [3.737, 4.37, 6.465], [1.169, 6.038, 12.311], [5.783, 1.675, 5.894], [3.136, 2.977, 5.9], [8.605, 3.428, 12.42], [4.432, 2.27, 5.167], [6.97, 1.382, 12.486], [7.929, 3.869, 6.237], [3.004, 5.093, 10.211], [2.014, 10.274, 10.1], [6.676, 9.743, 7.851], [6.801, 7.912, 6.109], [5.627, 1.62, 7.528], [6.175, 0.134, 5.452], [5.24, 6.088, 13.082], [0.434, 5.36, 6.852], [0.163, 8.031, 6.158], [10.2, 8.494, 9.358], [0.71, 9.294, 10.376], [7.034, 6.161, 11.037], [0.516, 7.392, 12.957], [0.928, 6.899, 7.065], [2.892, 5.455, 8.642], [7.207, 5.324, 6.127], [4.904, 9.44, 10.387], [2.395, 0.351, 15.087], [2.511, 3.572, 10.532], [3.51, 1.077, 16.078], [6.722, 5.882, 18.008], [1.549, 0.16, 21.492], [10.293, 8.265, 23.502], [6.877, 4.403, 19.475], [3.407, 5.808, 18.012], [3.296, 1.576, 21.975], [1.276, 2.454, 17.815], [10.332, 2.267, 20.023], [6.798, 0.206, 23.446], [5.073, 4.635, 17.839], [10.294, 6.825, 21.978], [10.008, 4.683, 19.177], [3.372, 0.065, 13.798], [8.624, 3.288, 19.553], [5.045, 7.939, 21.688], [5.024, 7.274, 17.917], [10.207, 5.737, 17.361], [5.701, 3.268, 15.158], [5.046, 9.412, 23.077], [8.556, 5.411, 21.492], [3.295, 0.207, 23.448], [8.542, 7.937, 21.69], [7.24, 0.743, 18.154], [8.782, 9.912, 18.051], [3.325, 4.399, 19.537], [6.792, 8.265, 23.504], [5.045, 2.691, 21.685], [6.797, 5.456, 23.447], [5.046, 4.162, 23.075], [1.38, 3.614, 19.472], [5.184, 1.862, 17.999], [10.298, 5.456, 23.452], [3.296, 5.457, 23.45], [3.296, 8.267, 23.502], [8.557, 0.159, 21.492], [1.548, 5.409, 21.493], [10.298, 0.205, 23.45], [10.315, 2.427, 16.343], [10.276, 7.83, 19.947], [8.546, 2.688, 21.69], [6.35, 6.122, 15.887], [10.328, 4.298, 15.889], [9.165, 9.315, 14.691], [1.545, 7.938, 21.691], [3.323, 5.675, 15.952], [1.632, 8.482, 19.4], [3.294, 6.827, 21.977], [6.793, 6.826, 21.978], [1.546, 9.412, 23.077], [1.869, 9.399, 15.589], [1.019, 10.039, 18.348], [10.385, 7.032, 15.634], [5.05, 0.164, 21.492], [10.298, 3.015, 23.499], [8.546, 9.411, 23.077], [6.794, 3.016, 23.501], [1.548, 2.688, 21.688], [1.548, 4.161, 23.077], [8.417, 8.445, 19.425], [3.298, 3.016, 23.501], [6.822, 7.127, 19.832], [5.051, 3.309, 19.448], [6.795, 1.578, 21.976], [1.536, 5.027, 17.958], [8.22, 4.819, 17.126], [8.549, 4.161, 23.076], [5.004, 8.405, 19.536], [6.562, 9.621, 19.195], [6.145, 7.294, 14.414], [10.297, 1.575, 21.975], [5.047, 5.412, 21.491], [3.237, 7.091, 19.823], [8.738, 2.168, 17.838], [5.23, 1.839, 16.146], [9.525, 7.614, 14.059], [8.654, 7.205, 17.898], [2.133, 6.214, 11.006], [3.465, 9.558, 19.205], [6.932, 1.874, 19.862], [2.777, 0.851, 18.212], [2.119, 7.188, 15.036], [1.358, 7.483, 17.669], [7.758, 0.45, 14.299], [1.062, 1.282, 15.183], [3.271, 2.004, 19.909], [3.956, 4.365, 14.214], [10.384, 9.083, 16.705], [8.706, 2.243, 15.105], [6.626, 0.618, 16.224], [6.1, 3.959, 12.416], [7.97, 6.682, 13.825], [7.823, 4.289, 15.08]]}, "run_times": ["melt and quench of 2 cells with the learned potential PET-MAD, 64 runs (164 atoms): 2,831 to 5,038 s each on 4 vCPUs (AMD EPYC, Intel Xeon).", "r²SCAN relaxation, 128 runs (164 atoms): 103 to 878 s each on 16 vCPUs (AMD EPYC, Intel Xeon).", "HSE06 single point, 4 runs (164 atoms): 434 to 702 s each on 16 vCPUs (AMD EPYC, Intel Xeon)."]}